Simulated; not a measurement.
{"formula": "KAgPuSe3", "space_group": "Cmcm", "property": "magnetic ground state among collinear orders", "method": {"name": "r²SCAN+rVV10", "program": "dft", "known_error": "On compounds of Ce, Yb and the actinides in our tests, it told rightly whether a magnet has a net moment or is an antiferromagnet in 29 of 41, and gave moments to 30 of 43 that have no magnetic order."}, "notes": ["The moments are spins alone, and a site's is that within a sphere whose radius is about 0.4 of its atom's shortest bond.", "A label such as Se1 counts that element's sites, in the structure's order.", "The values with spin–orbit coupling rest on a further run, with no atom moved and the spins started along c. All the others leave it out. A small change in an actinide's spin doesn't show that the coupling matters little.", "A partly filled 5f shell has several states in r²SCAN, and a calculation can end in one that is up to 0.1 eV per atom above the lowest, with another gap and another ranking of the magnetic orders.", "The moments on plutonium are the spins alone, without the orbital moment, which opposes the spin and is usually as large or larger. The real moments on plutonium, and their order, may be quite different, or they may vanish. With five 5f electrons plutonium's real moment is about 1 μB at most, and with six it is zero, so a larger spin here doesn't mean a larger real moment.", "r²SCAN puts the filled 5f levels of plutonium too high and the empty ones too low, so the real gap may be much wider than r²SCAN's."], "caution": "Some of these results are doubtful; see the notes after them.", "values": {"magnetic_order": "antiferromagnetic", "kind_of_order_is_decided_in_this_method": true, "net_moment_μB_per_formula_unit": 0.0, "site_moments_μB": {"Ag": [0.05, -0.05], "Pu": [4.29, -4.29], "Se1": [0.11, -0.11], "Se2": [0.11, -0.11]}, "with_spin_orbit": {"sizes_of_spin_moments_μB": {"Pu": 4.07}}, "without_it_on_the_same_k_points": {"sizes_of_spin_moments_μB": {"Pu": 4.29}}, "list_of_orders": [{"order": "the ground state's order (spins opposed in none of the Pu–Pu pairs at 4.23 Å, none at 5.39 Å and all at 7.40 Å)", "energy_meV_per_magnetic_atom": -2.0}, {"order": "parallel spins", "energy_meV_per_magnetic_atom": 0}, {"order": "spins opposed in none of the Pu–Pu pairs at 4.23 Å, half at 5.39 Å and all at 7.40 Å", "energy_meV_per_magnetic_atom": 8.0}, {"order": "spins opposed in none of the Pu–Pu pairs at 4.23 Å, half at 5.39 Å and none at 7.40 Å", "energy_meV_per_magnetic_atom": 9.7}, {"order": "spins opposed in all of the Pu–Pu pairs at 4.23 Å, none at 5.39 Å and half at 7.40 Å", "energy_meV_per_magnetic_atom": 18.1}]}, "structure": {"cell": {"a": 4.232, "b": 14.174, "c": 10.789}, "sites": [["K", "4c", 0, 0.2528, 0.25], ["Ag", "4c", 0, 0.5426, 0.25], ["Pu", "4a", 0, 0, 0], ["Se", "4c", 0, 0.9306, 0.25], ["Se", "8f", 0, 0.3688, 0.5416]], "relaxed_in": "r²SCAN+rVV10", "starting_structure": "a calculated one from the Open Quantum Materials Database"}, "ground_state": {"method": "r²SCAN+rVV10", "program": "dft", "energy_above_hull_meV_per_atom": 0}, "notes_on_the_results": {"notes": ["By their coarse meshes of k-points, the list's energies can be several meV off.", "Spins are parallel out to 6.86 Å, and opposed in all of the Pu–Pu pairs at 7.40 Å and in none at 8.46 Å. The spins form alternating (010) layers, 7.1 Å apart.", "This is the lowest state found from nine collinear starts. The list's distances and energies, per Pu, are from rougher runs with fewer k-points, on the structure relaxed from parallel spins. With the full k-points, and relaxed only where that promised a gain, this state lies 2.0 meV per Pu below parallel spins. Relaxing this order promised next to no gain, so its structure is the one to which the parallel start relaxed. The list leaves out further states, from +16.9 up.", "The ground state's band edges weren't searched for again with spin–orbit coupling, so its gap with that may be too wide."]}}